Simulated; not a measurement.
{"formula": "Bi3FeO7", "space_group": "P2_1", "property": "phonon spectrum", "method": {"name": "harmonic phonons by finite displacements in r²SCAN+U", "program": "The DFT code for the forces and phonopy 4.13 for the interpolation, with our own scripts for the force constants and sums", "known_error": "In our tests of r²SCAN on magnetic insulators, mostly with a U, the highest optical frequency at Γ, without any longitudinal shift, was typically 1% from the measured one and at worst 35% (17 crystals), and the entropy, which lacks the spins' part, up to 22% too low (4)."}, "notes": ["The force constants are from frozen waves at 8 distinct wavevectors, on a superlattice that is at least 12 Å across.", "The sums over the modes are given whether or not the crystal survives to each temperature, and leave out anharmonicity, thermal expansion and the spins' part.", "An instability between the calculated wavevectors could be missed, as could a weak one to a uniform strain.", "The Debye temperature is that of a Debye spectrum with the same mean frequency, and can lie far from the usual one, which rests on the sound waves.", "The dispersion's lines are in the reciprocal axes of the conventional cell, and run from Γ up to the wave that doubles the primitive cell. A point with * is interpolated, which is least sure for the lowest branches, and can make a real mode imaginary. Without the LO–TO splitting, its longitudinal modes may be too low at ζ = 0, and any interpolated point is less sure.", "Wavevectors q are in the reciprocal axes of the conventional cell.", "The vibrations are calculated without spin–orbit coupling, which can shift them with such heavy atoms.", "The remaining notes are on the crystal's structure and ground state.", "In our tests on oxides, the gap in r²SCAN with a U missed measured ones by 0.5 eV on average, and was about as often too wide as too narrow.", "r²SCAN+U can choose the wrong magnetic order, or give one to a crystal that really has none."], "caution": "Some of these results are doubtful; see the notes after them.", "values": {"has_imaginary_modes": false, "highest_frequency_cm-1": 639, "optical_frequencies_at_gamma_cm-1": [51, 58, 68, 69, 72, 82, 85, 103, 103, 112, 116, 117, 129, 135, 142, 153, 156, 169, 170, 180, 192, 194, 202, 215, 225, 226, 226, 239, 243, 253, 255, 272, 277, 279, 304, 313, 328, 330, 346, 361, 364, 382, 387, 388, 395, 405, 413, 428, 435, 457, 466, 474, 485, 488, 517, 520, 529, 532, 542, 582, 589, 617, 635], "frequencies_at_zone_boundary_cm-1": {"q = (1/2, 0, 0)": [42, 48, 51, 53, 60, 66, 70, 77, 86, 90, 96, 100, 112, 122, 129, 131, 135, 138, 154, 165, 167, 174, 189, 195, 200, 201, 206, 208, 213, 232, 240, 241, 245, 252, 263, 285, 299, 310, 320, 329, 333, 336, 370, 376, 380, 382, 397, 400, 420, 422, 440, 441, 455, 457, 483, 489, 498, 506, 528, 542, 551, 562, 574, 587, 625, 627], "q = (0, 0, 1/2)": [44, 48, 49, 55, 62, 74, 75, 80, 87, 90, 93, 106, 110, 119, 122, 128, 133, 143, 152, 159, 163, 184, 186, 193, 200, 209, 213, 216, 220, 230, 236, 242, 244, 254, 273, 283, 290, 306, 310, 323, 341, 362, 364, 373, 385, 386, 394, 404, 405, 411, 434, 445, 457, 459, 472, 496, 500, 510, 529, 537, 544, 572, 586, 603, 628, 637], "q = (0, 1/2, 1/2)": [44, 44, 55, 55, 69, 69, 80, 80, 91, 91, 101, 101, 111, 111, 128, 128, 146, 146, 162, 162, 169, 169, 186, 186, 203, 203, 221, 221, 229, 229, 234, 234, 252, 252, 269, 269, 309, 309, 316, 316, 333, 333, 363, 363, 384, 384, 402, 402, 415, 415, 442, 442, 460, 460, 472, 472, 519, 519, 535, 535, 560, 560, 576, 576, 635, 635], "q = (1/2, 0, 1/2)": [45, 46, 58, 60, 61, 61, 74, 78, 79, 80, 102, 105, 113, 116, 117, 132, 142, 154, 155, 160, 169, 176, 188, 195, 203, 206, 207, 212, 216, 224, 227, 242, 255, 255, 264, 275, 288, 292, 311, 317, 340, 352, 373, 373, 379, 388, 393, 397, 421, 421, 435, 443, 458, 468, 468, 483, 508, 525, 529, 537, 546, 559, 576, 601, 626, 634], "q = (1/2, 1/2, 0)": [45, 45, 55, 55, 70, 70, 77, 77, 90, 90, 110, 110, 115, 115, 121, 121, 146, 146, 167, 167, 182, 182, 189, 189, 204, 204, 213, 213, 223, 223, 241, 241, 250, 250, 284, 284, 293, 293, 320, 320, 339, 339, 357, 357, 387, 387, 397, 397, 426, 426, 438, 438, 457, 457, 492, 492, 504, 504, 530, 530, 557, 557, 578, 578, 628, 628], "q = (0, 1/2, 0)": [48, 48, 51, 51, 69, 69, 75, 75, 88, 88, 95, 95, 117, 117, 122, 122, 151, 151, 164, 164, 171, 171, 192, 192, 208, 208, 222, 222, 228, 228, 242, 242, 258, 258, 276, 276, 296, 296, 320, 320, 342, 342, 368, 368, 378, 378, 396, 396, 429, 429, 452, 452, 460, 460, 492, 492, 502, 502, 529, 529, 547, 547, 584, 584, 628, 628], "q = (1/2, 1/2, 1/2)": [53, 53, 58, 58, 68, 68, 78, 78, 88, 88, 93, 93, 114, 114, 126, 126, 147, 147, 168, 168, 180, 180, 186, 186, 202, 202, 211, 211, 218, 218, 235, 235, 253, 253, 271, 271, 292, 292, 328, 328, 336, 336, 365, 365, 391, 391, 403, 403, 416, 416, 429, 429, 470, 470, 486, 486, 512, 512, 524, 524, 548, 548, 588, 588, 633, 633]}, "dispersion_cm-1": {"(ζ, 0, 0)": {"ζ = 0": [0, 0, 0, 51, 58, 68, 69, 72, 82, 85, 103, 103, 113, 116, 117, 129, 135, 142, 153, 156, 169, 170, 180, 192, 194, 202, 215, 225, 226, 226, 239, 243, 253, 255, 272, 277, 279, 304, 313, 328, 330, 346, 361, 364, 381, 387, 388, 395, 405, 413, 428, 435, 457, 466, 474, 485, 488, 517, 520, 529, 532, 542, 582, 589, 617, 635], "ζ = 1/4*": [30, 31, 44, 54, 60, 67, 72, 74, 83, 87, 98, 105, 109, 113, 120, 129, 138, 145, 148, 158, 165, 174, 186, 193, 201, 203, 210, 216, 218, 231, 239, 245, 246, 260, 265, 280, 298, 310, 310, 325, 333, 342, 368, 375, 379, 383, 388, 397, 412, 416, 433, 440, 457, 467, 474, 486, 490, 510, 521, 536, 547, 555, 577, 586, 621, 633], "ζ = 1/2": [42, 48, 51, 53, 60, 66, 70, 77, 86, 90, 96, 100, 112, 122, 129, 131, 135, 138, 154, 165, 167, 174, 189, 195, 200, 201, 206, 208, 213, 232, 240, 241, 245, 252, 263, 285, 299, 310, 320, 329, 333, 336, 370, 376, 380, 382, 397, 400, 420, 422, 440, 441, 455, 457, 483, 489, 498, 506, 528, 542, 551, 562, 574, 587, 625, 627]}, "(0, ζ, 0)": {"ζ = 0": [0, 0, 0, 51, 58, 68, 69, 72, 82, 85, 103, 103, 113, 116, 117, 129, 135, 142, 153, 156, 169, 170, 180, 192, 194, 202, 215, 225, 226, 226, 239, 243, 253, 255, 272, 277, 279, 304, 313, 328, 330, 346, 361, 364, 381, 387, 388, 395, 405, 413, 428, 435, 457, 466, 474, 485, 488, 517, 520, 529, 532, 542, 582, 589, 617, 635], "ζ = 1/4*": [26, 29, 43, 55, 61, 68, 69, 79, 80, 82, 100, 105, 109, 119, 126, 130, 136, 148, 155, 159, 169, 181, 187, 189, 193, 206, 221, 226, 226, 234, 234, 246, 254, 272, 273, 277, 284, 301, 323, 324, 336, 340, 365, 365, 377, 383, 396, 397, 408, 425, 436, 443, 457, 463, 473, 489, 493, 510, 524, 527, 537, 553, 584, 586, 621, 636], "ζ = 1/2": [48, 48, 51, 51, 69, 69, 75, 75, 88, 88, 95, 95, 117, 117, 122, 122, 151, 151, 164, 164, 171, 171, 192, 192, 208, 208, 222, 222, 228, 228, 242, 242, 258, 258, 276, 276, 296, 296, 320, 320, 342, 342, 368, 368, 378, 378, 396, 396, 429, 429, 452, 452, 460, 460, 492, 492, 502, 502, 529, 529, 547, 547, 584, 584, 628, 628]}, "(0, 0, ζ)": {"ζ = 0": [0, 0, 0, 51, 58, 68, 69, 72, 82, 85, 103, 103, 113, 116, 117, 129, 135, 142, 153, 156, 169, 170, 180, 192, 194, 202, 215, 225, 226, 226, 239, 243, 253, 255, 272, 277, 279, 304, 313, 328, 330, 346, 361, 364, 381, 387, 388, 395, 405, 413, 428, 435, 457, 466, 474, 485, 488, 517, 520, 529, 532, 542, 582, 589, 617, 635], "ζ = 1/4*": [32, 33, 45, 50, 59, 69, 70, 77, 84, 88, 102, 106, 111, 112, 117, 126, 132, 147, 150, 160, 168, 176, 185, 191, 198, 205, 215, 220, 224, 231, 238, 242, 246, 260, 271, 276, 294, 305, 312, 324, 338, 352, 361, 372, 380, 386, 393, 397, 407, 414, 429, 440, 458, 466, 470, 489, 497, 514, 527, 530, 539, 548, 578, 604, 626, 635], "ζ = 1/2": [44, 48, 49, 55, 62, 74, 75, 80, 87, 90, 93, 106, 110, 119, 122, 128, 133, 143, 152, 159, 163, 184, 186, 193, 200, 209, 213, 216, 220, 230, 236, 242, 244, 254, 273, 283, 290, 306, 310, 323, 341, 362, 364, 373, 385, 386, 394, 404, 405, 411, 434, 445, 457, 459, 472, 496, 500, 510, 529, 537, 544, 572, 586, 603, 628, 637]}}, "density_of_states": {"bin_width_cm-1": 40, "percent_of_modes": [1, 11, 10, 7, 9, 10, 7, 5, 5, 8, 5, 6, 5, 6, 3, 3]}, "mean_frequency_cm-1": 286, "mean_frequency_by_element_cm-1": {"Bi": 117, "Fe": 224, "O": 368}, "debye_temperature_of_the_mean_frequency_K": 549, "widest_gap_cm-1": 7, "branch_groups": [{"branches": 64, "range_cm-1": [0, 610], "kinetic_energy_percent": {"O": 63, "Bi": 28}}, {"branches": 2, "range_cm-1": [617, 639], "kinetic_energy_percent": {"O": 97}}], "zero_point_energy_meV_per_atom": 53.3, "vibrational_free_energy_meV_per_atom": {"50 K": 53, "100 K": 50, "200 K": 37, "298 K": 15, "600 K": -90, "1000 K": -286}, "vibrational_entropy_J_per_K_mol_atoms": {"50 K": 2.7, "100 K": 7.8, "200 K": 17.3, "298 K": 24.9, "600 K": 40.6, "1000 K": 53.0}, "isochoric_heat_capacity_J_per_K_mol_atoms": {"50 K": 4.7, "100 K": 10.2, "200 K": 17.4, "298 K": 20.7, "600 K": 23.7, "1000 K": 24.5}, "isochoric_specific_heat_at_298_K_J_per_g_K": 0.286, "mean_on_site_force_constant_N_per_m": {"Bi": 256, "Fe": 192, "O": 148}, "rms_displacement_along_one_axis_at_298_K_Å": {"Bi": 0.082, "Fe": 0.08, "O": 0.1}, "rms_displacement_along_one_axis_at_0_K_Å": {"Bi": 0.031, "Fe": 0.041, "O": 0.061}, "rms_displacement_by_axis_at_298_K_Å": {"Bi": {"a": 0.079, "b": 0.081, "c": 0.085}, "Fe": {"a": 0.077, "b": 0.08, "c": 0.08}, "O": {"a": 0.102, "b": 0.099, "c": 0.098}}}, "structure": {"cell": {"a": 6.353, "b": 7.566, "c": 6.683, "beta": 107.32}, "sites": [["Bi", "2a", 0.0103, 0, 0.4937], ["Bi", "2a", 0.4432, 0.7396, 0.4327], ["Bi", "2a", 0.4515, 0.4828, 0.9815], ["Fe", "2a", 0.0138, 0.251, 0.0164], ["O", "2a", 0.0528, 0.2887, 0.308], ["O", "2a", 0.0827, 0.6959, 0.3109], ["O", "2a", 0.109, 0.5005, 0.9503], ["O", "2a", 0.3123, 0.8199, 0.0909], ["O", "2a", 0.3424, 0.2084, 0.0365], ["O", "2a", 0.3481, 0.4963, 0.6493], ["O", "2a", 0.4249, 0.01, 0.6942]], "relaxed_in": "r²SCAN+U (U = 2.5 eV on Fe)", "starting_structure": "a calculated one from the Alexandria database"}, "ground_state": {"method": "r²SCAN+U", "program": "dft", "energy_above_hull_meV_per_atom": 63, "magnetic_order": "antiferromagnetic"}, "notes_on_the_results": {"notes": ["No Born charges could be had, so the LO–TO splitting is left out near Γ, and the top of each band of modes may be too low. So may the highest frequency, and any gap between the bands may be too wide or not be real.", "The zone's boundary is listed only where a wave doubles the cell. The softest mode there has 83% of its kinetic energy on Bi and 11% on O. O moves furthest.", "The forces are those of its calculated antiferromagnetic order at 0 K.", "The remaining notes are on the crystal's structure and ground state.", "The crystal's relaxation began in space group C222_1 with 22 atoms in the primitive cell, and didn't keep that symmetry.", "The pattern of the opposed spins is in doubt, since the order that was lowest in rougher runs seems to lack a change of structure by which the ground state gained."]}, "run_times": {"this_property": ["r²SCAN+U single point, 298 runs (spin-polarised): from 53 s (22 atoms, 192 k-points) to 8.6 min (44 atoms, 96 k-points) on 16 vCPUs (AMD EPYC), summing to 20 h.", "PBEsol+U single point, 4 runs (spin-polarised): from 27 s (44 atoms, 16 k-points) to 97 s (44 atoms, 96 k-points) on 16 vCPUs (AMD EPYC), summing to 4.6 min.", "PBEsol+U relaxation (44 atoms, 36 k-points, spin-polarised, 10 steps): 3.5 min on 16 vCPUs (AMD EPYC).", "PBEsol+U single point with band energies, 4 runs (22 atoms, 128 k-points, spin-polarised): from 38 s (bands at 15 k-points) to 1.7 min (bands at 245 k-points) on 16 vCPUs (AMD EPYC), summing to 3.7 min.", "phonopy, phonon spectrum and thermal properties from given force constants (22 atoms): 3 s on 4 vCPUs (AMD EPYC).", "phonopy, phonon density of states from given force constants (22 atoms): 2 s on 4 vCPUs (AMD EPYC).", "phonopy, phonon dispersion from given force constants (22 atoms): 2 s on 4 vCPUs (AMD EPYC).", "Together these used 325 vCPU-hours."]}}